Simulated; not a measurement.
{"formula": "MnPtSn", "space_group": "F-43m", "property": "phonon spectrum", "method": {"name": "harmonic phonons by finite displacements in r²SCAN", "program": "The DFT code for the forces and phonopy 4.13 for the interpolation, with our own scripts for the force constants and sums", "known_error": "In our tests on crystals that r²SCAN makes magnetic metals, the highest optical frequency at Γ, without any longitudinal shift, was typically 4% from the measured one and at worst 19% (12 crystals), but it gave a stable ferromagnet (hcp Co) a large imaginary mode in two programs."}, "notes": ["The force constants are from frozen waves at 6 distinct wavevectors, on a superlattice that is at least 12 Å across.", "The electrons are smeared by 0.15 eV, which weakens any anomaly that comes from the Fermi surface.", "The sums over the modes are given whether or not the crystal survives to each temperature, and leave out anharmonicity, thermal expansion, the electrons' part and the spins' part.", "The k-points can move a metal's low modes far: in our tests a denser mesh raised one by half in one metal, and made a large imaginary one real in another.", "An instability that the Fermi surface causes between the calculated wavevectors could be missed, as could a weak one to a uniform strain.", "The Debye temperature is that of a Debye spectrum with the same mean frequency, and can lie far from the usual one, which rests on the sound waves.", "The dispersion's lines are in the reciprocal axes of the conventional cell, and run from Γ up to the wave that doubles the primitive cell. A point with * is interpolated, which is least sure for the lowest branches, and can make a real mode imaginary.", "The values leave out spin–orbit coupling.", "The remaining notes are on the crystal's structure and ground state.", "r²SCAN can give a metal moments that are too large, or that the real one lacks, and can choose the wrong order.", "r²SCAN's large moments on Mn made several metals' volumes over 5% too large in our tests."], "caution": "The crystal's structure or ground state is in some doubt; see the notes after the results.", "values": {"has_imaginary_modes": false, "highest_frequency_cm-1": 196, "optical_frequencies_at_gamma_cm-1": [157, 157, 157, 177, 177, 177], "frequencies_at_zone_boundary_cm-1": {"L": [60, 60, 114, 150, 150, 154, 171, 178, 178], "X": [82, 82, 115, 123, 132, 132, 187, 193, 193]}, "dispersion_cm-1": {"(ζ, 0, 0)": {"ζ = 0": [0, 0, 0, 157, 157, 157, 177, 177, 177], "ζ = 1/4*": [25, 25, 50, 154, 154, 155, 175, 180, 180], "ζ = 1/2": [50, 50, 90, 142, 147, 147, 177, 186, 186], "ζ = 3/4*": [72, 72, 112, 126, 138, 138, 184, 191, 191], "ζ = 1": [82, 82, 115, 123, 132, 132, 187, 193, 193]}, "(ζ, ζ, 0)": {"ζ = 0": [0, 0, 0, 157, 157, 157, 177, 177, 177], "ζ = 1/4*": [32, 34, 70, 148, 154, 157, 175, 177, 182], "ζ = 1/2": [56, 64, 104, 131, 149, 159, 172, 178, 189], "ζ = 3/4*": [75, 82, 104, 120, 138, 154, 184, 189, 191], "ζ = 1": [82, 82, 115, 123, 132, 132, 187, 193, 193]}, "(ζ, ζ, ζ)": {"ζ = 0": [0, 0, 0, 157, 157, 157, 177, 177, 177], "ζ = 1/8*": [21, 21, 45, 153, 156, 156, 177, 177, 178], "ζ = 1/4*": [39, 39, 82, 148, 154, 154, 178, 178, 178], "ζ = 3/8*": [54, 54, 106, 150, 151, 151, 174, 178, 178], "ζ = 1/2": [60, 60, 114, 150, 150, 154, 171, 178, 178]}}, "density_of_states": {"bin_width_cm-1": 10, "percent_of_modes": [0, 0, 1, 1, 2, 4, 7, 6, 2, 1, 7, 3, 4, 7, 10, 10, 2, 12, 16, 5]}, "mean_frequency_cm-1": 134, "mean_frequency_by_element_cm-1": {"Mn": 161, "Pt": 108, "Sn": 133}, "debye_temperature_of_the_mean_frequency_K": 257, "widest_gap_cm-1": 0, "zero_point_energy_meV_per_atom": 24.9, "vibrational_free_energy_meV_per_atom": {"50 K": 24, "100 K": 19, "200 K": -4, "298 K": -39, "600 K": -189, "1000 K": -447}, "vibrational_entropy_J_per_K_mol_atoms": {"50 K": 4.9, "100 K": 14.5, "200 K": 29.0, "298 K": 38.4, "600 K": 55.5, "1000 K": 68.2}, "isochoric_heat_capacity_J_per_K_mol_atoms": {"50 K": 9.3, "100 K": 18.2, "200 K": 22.9, "298 K": 24.0, "600 K": 24.7, "1000 K": 24.9}, "isochoric_specific_heat_at_298_K_J_per_g_K": 0.195, "mean_on_site_force_constant_N_per_m": {"Mn": 88, "Pt": 159, "Sn": 136}, "rms_displacement_along_one_axis_at_298_K_Å": {"Mn": 0.091, "Pt": 0.082, "Sn": 0.084}, "rms_displacement_along_one_axis_at_0_K_Å": {"Mn": 0.046, "Pt": 0.032, "Sn": 0.036}}, "structure": {"cell": {"a": 6.206}, "sites": [["Mn", "4a", 0, 0, 0], ["Pt", "4c", 0.25, 0.25, 0.25], ["Sn", "4b", 0.5, 0.5, 0.5]], "relaxed_in": "r²SCAN", "starting_structure": "a measured one from the Crystallography Open Database"}, "ground_state": {"method": "r²SCAN", "program": "dft", "energy_above_hull_meV_per_atom": 0, "magnetic_order": "ferromagnetic"}, "notes_on_the_results": {"notes": ["The zone's boundary is listed only where a wave doubles the cell. The softest mode there has 63% of its kinetic energy on Pt and 29% on Sn, and moves the atoms mostly across the wavevector. Pt moves furthest.", "The spectrum has no gap wider than 6 cm⁻¹.", "The forces are those of its calculated ferromagnetic order at 0 K.", "The remaining notes are on the crystal's structure and ground state.", "Learned potentials relaxed some other structures of this formula and put them higher, and DFT didn't calculate them, so one may still be lower."]}, "run_times": {"this_property": ["r²SCAN single point (3 atoms, 3,456 k-points, spin-polarised): 29 s on 4 vCPUs (AMD EPYC).", "r²SCAN single point, 14 runs (spin-polarised): from 35 s (3 atoms, 3,456 k-points) to 3.8 min (12 atoms, 864 k-points) on 16 vCPUs (AMD EPYC), summing to 29 min.", "phonopy, phonon spectrum and thermal properties from given force constants (3 atoms): 2 s on 4 vCPUs (Intel Xeon).", "phonopy, phonon density of states from given force constants (3 atoms): 2 s on 4 vCPUs (Intel Xeon).", "phonopy, phonon dispersion from given force constants (3 atoms): 2 s on 4 vCPUs (Intel Xeon).", "Together these used 7.8 vCPU-hours."]}}